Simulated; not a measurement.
{"material": "amorphous SiO₂/largely crystalline HfO₂ with an oxide layer of 75% Mo and 25% La", "family": "dipole layers between amorphous silica and largely crystalline hafnia", "design": {"dopant": "Mo", "codopant": "La", "share": 25}, "added_cations_1e14_per_cm2": {"La": 1.81, "Mo": 5.44}, "method": "Learned potentials made this structure. NEP89 quenched the two films, and PET-MAD relaxed them, and then, with every mass set to 25 u, melted the middle of the stack at 5000 K, held it at 3200 K for 4.5 ps, cooled it to 1400 K in 9 ps and then to 100 K, and relaxed it. r²SCAN in our DFT code at 500 eV (PAW, Γ point, dipole correction) then relaxed it for up to 12 steps, towards 0.12 eV/Å. Atoms tagged 0 stayed where the potentials put them, and those tagged 2 moved as one body. The undoped stacks' and crystalline oxides' values were calculated beforehand in our DFT code, with the same PAW files. A threshold shift is the vacuum step of a blank, which is the same stack with a layer of HfO₂, less this stack's.", "check_against_measurements": {"summary": "This method missed its check against measured shifts twice. At first, against the stack with no layer, only three of La, Al, Y, Mg and Sc had the right sign, where four were asked. The blank was brought in after that, and Ti, Ta, Sr and three lanthanides were tried, the last with Y standing in for them in the melt. Differences between layers were then 0.32 V off (root mean square), where 0.25 was allowed and predicting no change gives 0.44. Against the blank, ten of the 11 shifts were too negative, and two of the three measured as positive weren't reproduced. The most negative shift was about twice the largest reported for it, and for the four new elements with negative measured shifts, differences were no better than predicting none. So the check supports a large change's direction, and not its size. Most measured doses are unknown, and two values are inferred from abstracts. The other elements, and the gap, thickness and energy, are unchecked.", "properties": {"threshold shift": {"bar": "missed, with differences between layers 0.32 V off, where 0.25 was allowed and predicting no change gives 0.44, and two of three measured positive shifts not reproduced", "least_change_taken_as_resolved": "0.75 V"}}}, "limits": "There is no silicon channel, gate metal or fixed charge, and the layer was put at the interface by hand. The potentials have no explicit long-range electrostatics. PET-MAD's energies favour large dipoles more than r²SCAN's do, so it probably exaggerates differences between layers. The slab's free faces can set its gap. The melt's height is fixed by an assumed volume for each oxide, which the added thickness mostly repeats.", "zero_of_the_shifts": "The blank only adds HfO₂ to HfO₂, which should shift nothing, yet its vacuum step lies 0.26 ± 0.05 V from that of the stack with no layer, for an unknown cause. So the zero of these shifts is unsure by about that much, and those from the blank were mostly more negative than the measured ones.", "cells": 125, "threshold_shift_V": {"mean": -0.326, "standard_error": 0.084}, "added_thickness_angstrom": {"mean": 4.061, "standard_error": 0.028}, "slab_gap_r2SCAN_plus_HSE06_opening_eV": {"mean": 3.143, "standard_error": 0.057}, "energy_per_cation_from_crystalline_oxide_eV": {"mean": -0.384, "standard_error": 0.035}, "single_cells_shifts_V": [0.64, -1.28, 1.64, 0.25, -0.41, -0.46, -0.83, -0.37, -2.49, 0.65, 0.23, -0.71, -0.29, -0.35, -0.29, -1.56, 1.29, -0.45, -1.0, 1.02, 0.1, -0.4, 0.68, -0.48, -0.01, -1.14, -0.75, -0.63, 0.58, -2.18, -0.54, -0.26, -1.04, -1.18, -0.93, 1.42, -0.78, -0.57, 1.77, -0.64, -0.86, 1.13, -0.77, -0.39, 0.26, -0.36, 0.67, -0.89, 0.38, 0.97, 0.2, 0.55, -0.85, -1.85, -0.11, 0.15, 0.42, -1.23, -0.74, 0.22, -0.25, 1.48, 0.25, 1.74, 0.01, -0.14, -0.42, -1.13, -0.28, 2.63, 0.32, -0.36, -0.0, -2.33, -0.41, -0.45, -2.13, -0.13, -0.68, -0.3, 0.12, -0.24, -0.15, -1.12, 0.78, -2.03, -0.56, -0.7, 0.02, -2.83, -0.07, -1.28, 0.72, -0.42, -0.2, -0.06, -2.78, -2.11, -0.44, 0.5, -0.4, -0.42, -1.18, -1.3, 0.68, -1.01, -1.15, -0.24, -1.01, -0.34, -1.26, 1.25, 0.01, 0.28, 0.63, -1.09, 0.15, -0.76, -0.73, 0.37, -1.17, -0.74, 0.2, -0.59, -0.66], "report": "Means over 125 cells, each ± its standard error. Of its oxygens, 23% also bind Si and 38% Hf. Its depths have a standard deviation of 2.1 Å.\nMo: effective coordination number 4.0, with Mo–O bonds of 1.79 Å. Of its oxygens, 13% also bind Si and 46% Hf. Its depths have a standard deviation of 1.8 Å.\nAgainst the stack with no layer, Si–O–Si bridges change by +1.2 ± 0.2 a cell, and oxygens on just one Si by −2.2 ± 0.3. Against the blank, whose HfO₂ itself opens about two bridges, they change by +3.2 ± 0.2 and −6.3 ± 0.3.\nThickness added to the stack with no layer: +4.06 ± 0.03 Å. The melt was held 3.89 Å taller, by an assumed 53.7 Å³ for each added cation with its oxygen, so this thickness mostly repeats an input.\nGap of the whole slab: 3.14 ± 0.06 eV, against 5.10 in the blank. It is r²SCAN's mean of 2.09 eV, plus the 1.05 eV that HSE06 adds in 4 of the cells.\nIn r²SCAN the highest filled state lies 95% on O, with 48% in the two unmelted outer layers. In r²SCAN the lowest empty state lies 58% on Mo, 38% on O, with 1% in the two unmelted outer layers. A state's shares are as our DFT code divides it among the atoms, and another division would give other shares.\nEnergy to take in a cation from La₂O₃ (space group 164, relaxed in r²SCAN in VASP) and MoO₃ (space group 52, relaxed in r²SCAN in VASP): −0.38 ± 0.03 eV. It includes what the fast quench leaves in the glass.\nr²SCAN's root mean square force on the melted atoms was 0.22 eV/Å before it relaxed them. The largest force left in a cell has a median of 0.11 eV/Å, and is at most 2.06.", "run_times": ["melt and quench of 2 cells with the learned potential PET-MAD, 64 runs (173 atoms): 2,351 to 5,609 s each on 4 vCPUs (AMD EPYC, Intel Xeon).", "r²SCAN relaxation in our DFT code, 127 runs (173 atoms): 161 to 933 s each on 16 vCPUs (AMD EPYC, Intel Xeon).", "HSE06 single point in our DFT code, 4 runs (173 atoms): 524 to 1,061 s each on 16 vCPUs (AMD EPYC, Intel Xeon)."]}